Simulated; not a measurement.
{"formula": "Cu3TaTe4", "space_group": "P-43m", "property": "Seebeck coefficient against doping and temperature", "of": {"carriers": "electrons"}, "method": {"name": "Boltzmann equation at a constant relaxation time, on HSE06's bands with spin–orbit coupling, as our own script fitted them to its levels and r²SCAN's", "program": "The DFT code and BoltzTraP2 26.3.1", "known_error": "In our only tests with gaps over 1 eV in r²SCAN, on three oxides and TiCoSb, whose gaps reach 2.2 eV, it fell short of all 14 measured coefficients, typically by a third."}, "notes": ["BoltzTraP2 interpolated the bands from 104 k-points that symmetry leaves distinct, and misses further points near the edges by about 2 meV.", "Each mass is that of one parabolic band with as many electrons and the same conductivity or Seebeck coefficient.", "While one sign of carrier conducts, the coefficient depends on how the relaxation time changes with energy, and not on its length. The second set of values has scattering in proportion to the density of states, which in doped crystals missed measurements by more, nearly always falling short, and sometimes had the wrong sign.", "The highest power factor is sought among the dopings of 10¹⁷ to 10²¹ per cm³ that give the coefficient the carriers' own sign, and leave the Fermi level within 0.5 eV of the gap.", "Doping only moves the Fermi level in the static crystal's bands, which is crude at 10²¹ per cm³. Phonon drag and polarons are left out, and whether the crystal can be so doped or so heated isn't calculated.", "The remaining notes are on the crystal's structure and ground state.", "r²SCAN+rVV10 puts Cu's and Ag's filled d levels too high, so such a compound's gap is typically 0.6 to 1.1 eV too narrow, and can close."], "caution": "Some of these results are doubtful; see the notes after them.", "structure": {"cell": {"a": 5.902}, "sites": [["Cu", "3c", 0, 0.5, 0.5], ["Ta", "1b", 0.5, 0.5, 0.5], ["Te", "4e", 0.2408, 0.2408, 0.2408]], "relaxed_in": "r²SCAN+rVV10", "starting_structure": "a calculated one from the Materials Project"}, "values": {"net_doping_per_cm3": [1e+18, 1e+19, 1e+20, 1e+21], "seebeck_coefficient_microvolt_per_K": {"300 K": [-620, -422, -228, -65], "600 K": [-694, -496, -298, -110], "900 K": [-734, -536, -339, -147]}, "seebeck_coefficient_with_scattering_by_density_of_states_microvolt_per_K": {"300 K": [-587, -390, -196, -33], "600 K": [-653, -454, -257, -70], "900 K": [-688, -491, -293, -100]}, "conductivity_over_relaxation_time_1e18_per_ohm_m_s": {"300 K": [0.021, 0.21, 2.2, 23], "600 K": [0.022, 0.22, 2.2, 20], "900 K": [0.019, 0.19, 1.9, 17]}, "undoped_seebeck_coefficient_microvolt_per_K": {"900 K": 398}, "undoped_seebeck_coefficient_with_scattering_by_density_of_states_microvolt_per_K": {"900 K": 792}, "undoped_conductivity_over_relaxation_time_1e18_per_ohm_m_s": {"900 K": 0.00061}, "undoped_carriers_of_each_sign_per_cm3": {"900 K": 9000000000000000.0}, "fermi_level_above_the_conduction_band_bottom_eV": {"300 K": [-0.13, -0.07, 0.0, 0.14], "600 K": [-0.3, -0.18, -0.05, 0.12], "900 K": [-0.5, -0.32, -0.13, 0.08]}, "conductivity_mass_in_electron_masses": {"300 K": [1.3, 1.3, 1.3, 1.2], "600 K": [1.3, 1.3, 1.3, 1.4], "900 K": [1.4, 1.5, 1.5, 1.6]}, "seebeck_mass_in_electron_masses": {"300 K": [2.7, 2.7, 2.6, 2.2], "600 K": [2.4, 2.4, 2.3, 2.0], "900 K": [2.2, 2.2, 2.1, 2.0]}, "highest_power_factor_over_relaxation_time_1e10_W_per_m_K2_s": {"300 K": 14, "600 K": 29, "900 K": 39}, "doping_at_that_power_factor_per_cm3": {"300 K": 3e+20, "600 K": 5e+20, "900 K": 7e+20}, "seebeck_coefficient_at_that_power_factor_microvolt_per_K": {"300 K": -138, "600 K": -167, "900 K": -178}, "gap_of_these_bands_eV": 1.58}, "ground_state": {"method": "r²SCAN+rVV10", "program": "dft", "energy_above_hull_meV_per_atom": 0, "magnetic_order": "none"}, "notes_on_the_results": {"notes": ["The bands are r²SCAN's, corrected by a fit to HSE06's own levels at 34 k-points. Near the edges the fit misses a point that is left out of it by about 5 meV, on average.", "The bands have a gap of 1.58 eV, against a gap of 1.17 eV in r²SCAN with spin–orbit coupling.", "Within 0.3 eV of their bottom, the conduction bands have minima at a point near k = (0.5, 0.05, 0) (3 valleys, with one spin). Here k is in the reciprocal axes of the conventional cell. Valleys with a barrier of under 15 meV between them count as one. Where the coupling parts the spins, a valley that is named for a point may lie beside it.", "The undoped values hang on the gap, and the coefficient above all on the assumption that electrons and holes have the same relaxation time. At 900 K they hold only for a perfect crystal, since a real one's defects can outnumber so few carriers. At 900 K the coefficient can be tens of μV/K off, since the sums count no state over 18 kT from the Fermi level. At 300 and 600 K the gap is too wide for the sums to give them."]}, "run_times": {"this_property": ["r²SCAN single point, 2 runs (8 atoms): 4 s (54 k-points) and 7 s (256 k-points) on 4 vCPUs (AMD EPYC).", "r²SCAN single point with band energies, 2 runs (8 atoms, 54 k-points): 8 s (bands at 19 k-points) and 13 s (bands at 29 k-points) on 4 vCPUs (AMD EPYC).", "r²SCAN+SOC single point with band energies, 3 runs (8 atoms, 54 k-points): from 34 s (bands at 19 k-points) to 1.7 min (bands at 33 k-points) on 16 vCPUs, summing to 3.5 min.", "r²SCAN+SOC single point with band energies, 3 runs (8 atoms, 54 k-points): from 66 s (bands at 11 k-points) to 79 s (bands at 4 k-points) on 4 vCPUs, summing to 3.6 min.", "Gaussian-process model of a hybrid's correction to the bands, 3 runs: 2 to 3 s each on 4 vCPUs (Intel Xeon), summing to 7 s.", "HSE06+SOC single point with band energies, 3 runs (8 atoms, 3×3×3 k-mesh, light settings): from 4.1 min (bands at 9 k-points) to 11 min (bands at 12 k-points) on 16 vCPUs, summing to 24 min.", "BoltzTraP2, band interpolation and Boltzmann transport (8 atoms, 16 bands, 104 irreducible k-points): 5 s on 4 vCPUs (Intel Xeon).", "BoltzTraP2, band interpolation and search for valleys (8 atoms, 16 bands, 104 irreducible k-points): 3 s on 4 vCPUs (Intel Xeon).", "Together these used 7.7 vCPU-hours."]}}